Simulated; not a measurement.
{"formula": "La4Cu2O", "space_group": "I4/mmm", "property": "relaxed structure and formation energy", "method": {"name": "r²SCAN", "program": "dft", "known_error": "On alloys and other crystals with few anions or none in our tests, it missed measured formation enthalpies by 0.05 eV per atom and volumes by 1.5% on average. Its competing phases and elements may have used one too. Put on one zero, their energies agreed within 0.13 meV per atom in nine of ten, but about one magnetic run in fifty ended in another state."}, "notes": ["A learned potential took the relaxation's first steps, and DFT finished it. No distortion of lower symmetry was looked for, except any that an order of spins or orbitals brings, so the crystal may be unstable against one.", "The hull is built from a list of measured and predicted phases of these elements, in the same method. Most of those were relaxed by a learned potential and then loosely by DFT, which in a few left the potential's cell as it was.", "In our tests the cohesive energies of 22 transition metals missed by 0.4 eV per atom on average, and a compound carries its elements' errors in proportion.", "The states at the Fermi level are averaged over about 0.1 eV.", "A label such as La1 counts that element's sites, in the structure's order.", "The formation energy is relative to double hcp La, fcc Cu and O₂ molecules.", "Our list of phases has no other structure of this formula, so none was compared."], "structure": {"cell": {"a": 4.993, "c": 14.35}, "sites": [["La", "4c", 0, 0.5, 0], ["La", "4e", 0, 0, 0.1901], ["Cu", "4e", 0, 0, 0.3815], ["O", "2a", 0, 0, 0]], "relaxed_in": "r²SCAN", "before_relaxation": {"source": "a calculated one from the Alexandria database", "space_group": "I4/mmm", "cell": {"a": 4.976, "c": 14.518}, "sites": [["La", "4c", 0, 0.5, 0], ["La", "4e", 0, 0, 0.1884], ["Cu", "4e", 0, 0, 0.3797], ["O", "2a", 0, 0, 0]]}}, "values": {"formation_energy_eV_per_atom": -0.929, "energy_above_hull_meV_per_atom": 45, "cohesive_energy_eV_per_atom": 4.69, "band_gap_eV": 0.0, "states_at_fermi_level_per_eV_per_atom": 0.88, "unenhanced_sommerfeld_coefficient_mJ_per_K2_per_mol_of_atoms": 2.07, "density_g_per_cm3": 6.49, "volume_Å3_per_atom": 25.55, "magnetic_order": "none", "dimensions_of_bonding": 3, "is_polar": false, "nearest_neighbours_Å": {"La–O": 2.5, "La–Cu": 2.75}, "neighbours": {"La1": "2 O at 2.50 Å (180° apart), 4 Cu at 3.02 Å and 8 La (4 at 3.53 and 4 at 3.70 Å)", "La2": "1 O at 2.73 Å, 1 Cu at 2.75 Å (O–La–Cu 180°) and 8 La (4 at 3.70 and 4 at 3.93 Å) [4 more Cu at 3.68 Å]", "Cu": "5 La (1 at 2.75 and 4 at 3.02 Å)", "O": "6 La (4 at 2.50 and 2 at 2.73 Å) [OLa₆ octahedron]"}, "shortest_distances_of_other_pairs_Å": {"Cu–Cu": 3.4}, "lowest_mixture_of_other_formulas": [{"formula": "La2Cu", "space_group": "Pnma", "share_of_atoms": 0.571, "formation_energy_eV_per_atom": -0.115, "structure_is_by_analogy": true}, {"formula": "La2O3", "space_group": "P-3m1", "share_of_atoms": 0.238, "formation_energy_eV_per_atom": -3.683, "structure_is_from": "the Materials Project"}, {"formula": "LaCu", "space_group": "Pnma", "share_of_atoms": 0.191, "formation_energy_eV_per_atom": -0.162, "structure_is_from": "the Materials Project"}], "energy_above_that_mixture_meV_per_atom": 45}, "notes_on_the_results": {"notes": ["No lower state came from starting with parallel or opposed spins. The first, coarse run had moments, which died in the relaxation."]}, "run_times": {"relaxation_and_ground_state": ["The learned potential PET-MAD, first guess at the structure, which DFT may not use (7 atoms): 11 s on 4 vCPUs (AMD EPYC).", "r²SCAN single point, 19 runs: from 4 s (7 atoms, 256 k-points, light settings) to 63 s (14 atoms, 128 k-points, spin-polarised, light settings) on 4 vCPUs, summing to 8.3 min.", "r²SCAN relaxation (7 atoms, 243 k-points, spin-polarised, 6 steps): 20 s on 16 vCPUs (AMD EPYC).", "r²SCAN single point with band energies (7 atoms, 243 k-points, bands at 128 k-points): 51 s on 4 vCPUs (Intel Xeon).", "Together these used 43 vCPU-minutes."]}}